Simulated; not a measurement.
{"formula": "Yb5Co4Ge10", "space_group": "P4/mbm", "property": "a calculation that gave no result", "of": {"calculation": "the analysis of the Fermi level"}, "method": {"name": "the analysis of the Fermi level, for the crystal as relaxed in r²SCAN", "program": "dft"}, "notes": ["The remaining notes are on the crystal's structure and ground state.", "r²SCAN binds trivalent Yb too weakly, by about 0.6 eV for each Yb atom beyond its usual error, and divalent YbCl₂ by 0.4, in our tests against measurement. It also puts Yb's filled 4f levels too high, which narrows the gap of a compound of divalent Yb or closes it. r²SCAN puts the magnetic metals Cr, Fe and Co too low in energy beside many of their compounds, so one that has been made can seem unstable, most of all where that element is among its competing phases."], "caution": "The crystal's structure or ground state is in some doubt; see the notes after the results.", "structure": {"cell": {"a": 12.642, "c": 4.166}, "sites": [["Yb", "2a", 0, 0, 0], ["Yb", "4h", 0.111, 0.611, 0.5], ["Yb", "4h", 0.3228, 0.8228, 0.5], ["Co", "8i", 0.025, 0.2446, 0], ["Ge", "4g", 0.4302, 0.9302, 0], ["Ge", "8i", 0.155, 0.8014, 0], ["Ge", "8j", 0.0043, 0.1667, 0.5]], "relaxed_in": "r²SCAN", "starting_structure": "a calculated one from the Materials Project"}, "ground_state": {"method": "r²SCAN", "program": "dft", "energy_above_hull_meV_per_atom": 13, "magnetic_order": "antiferromagnetic", "kind_of_order_is_decided_in_this_method": false}, "notes_on_the_results": {"notes": ["The DFT code has no result, since this run didn't finish.", "The remaining notes are on the crystal's structure and ground state.", "The magnetic order is undecided, since the lowest states are too close to rank with confidence. DFT often gives a metal weak moments that the real one lacks, so this one's may not be real.", "Spin–orbit coupling takes the ground state's density of states at the Fermi level from 1.08 to 1.58 per eV per atom. So large a change may come from a sharp peak, and is then unreliable.", "Spin–orbit coupling takes the ground state's largest spin moment from 0.36 to 0.22 μB."]}, "run_times": {"this_calculation": ["r²SCAN single point with density of states, with its SCF unconverged, 2 runs (38 atoms, 576-point k-mesh for the density of states, spin-polarised): 32 min (81 k-points) and 2.3 h (325 k-points) on 16 vCPUs (Intel Xeon).", "r²SCAN single point with density of states (38 atoms, 81 k-points, 576-point k-mesh for the density of states, spin-polarised): 2.5 h on 32 vCPUs (Intel Xeon).", "r²SCAN single point with density of states, out of memory (38 atoms, 325 k-points, 576-point k-mesh for the density of states, spin-polarised): 4 s on 32 vCPUs (Intel Xeon).", "r²SCAN single point with density of states, unfinished (38 atoms, 325 k-points, 576-point k-mesh for the density of states, spin-polarised): 5.0 h on 16 vCPUs (Intel Xeon).", "Together these used 206 vCPU-hours."]}}